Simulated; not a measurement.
{"formula": "Mg6FeO8", "space_group": "Fm-3m", "property": "relaxed structure and formation energy", "method": {"name": "r²SCAN+U (U = 2.5 eV on Fe)", "program": "dft", "known_error": "On oxides and halides with a U in our tests, it missed measured formation enthalpies by 0.03 eV per atom and volumes by 1% on average. Its competing phases and elements may have used one too. Put on one zero, their energies agreed within 0.13 meV per atom in nine of ten, but about one magnetic run in fifty ended in another state."}, "notes": ["A learned potential took the relaxation's first steps, and DFT finished it. No distortion of lower symmetry was looked for, except any that an order of spins or orbitals brings, so the crystal may be unstable against one.", "The hull is built from a list of measured and predicted phases of these elements, in the same method. Most of those were relaxed by a learned potential and then loosely by DFT, which in a few left the potential's cell as it was.", "The energies of the metals with a U, and of O₂, F₂ and Cl₂, each have a shift that is fitted to measured formation enthalpies.", "A label such as O1 counts that element's sites, in the structure's order.", "The formation energy is relative to hcp Mg, Fe's fitted energy and O₂'s fitted energy.", "Our list of phases has no other structure of this formula, so none was compared.", "Its gap is called direct or indirect in the zone of the magnetic cell, which is twice as large as the crystal's primitive cell and folds its bands.", "In our tests on oxides, the gap in r²SCAN with a U missed measured ones by 0.5 eV on average, and was about as often too wide as too narrow.", "r²SCAN+U can choose the wrong magnetic order, or give one to a crystal that really has none."], "caution": "Some of these results are doubtful; see the notes after them.", "values": {"formation_energy_eV_per_atom": -2.708, "energy_above_hull_meV_per_atom": 19, "band_gap_eV": 2.07, "gap_is_direct": true, "least_direct_gap_eV": 2.07, "density_g_per_cm3": 3.76, "volume_Å3_per_atom": 9.7, "magnetic_order": "antiferromagnetic", "kind_of_order_is_decided_in_this_method": true, "net_moment_μB_per_formula_unit": 0.0, "dimensions_of_bonding": 3, "is_polar": false, "nearest_neighbours_Å": {"Fe–O": 1.91, "Mg–O": 2.09}, "neighbours": {"Mg": "6 O (2 at 2.09 and 4 at 2.10 Å) [MgO₆ octahedron, angles 80 to 100°]", "Fe": "6 O at 1.91 Å [FeO₆ octahedron]", "O1": "6 Mg at 2.09 Å", "O2": "1 Fe at 1.91 Å and 4 Mg at 2.10 Å"}, "shortest_distances_of_other_pairs_Å": {"Mg–Mg": 2.95, "Mg–Fe": 2.95}, "lowest_mixture_of_other_formulas": [{"formula": "MgO", "space_group": "Fm-3m", "share_of_atoms": 0.733, "formation_energy_eV_per_atom": -3.047, "structure_is_from": "the Materials Project"}, {"formula": "MgFe2O4", "space_group": "P4_122", "share_of_atoms": 0.233, "formation_energy_eV_per_atom": -2.111, "structure_is_from": "the Materials Project"}, {"formula": "O2", "share_of_atoms": 0.033}], "energy_above_that_mixture_meV_per_atom": 19}, "structure": {"cell": {"a": 8.35}, "sites": [["Mg", "24d", 0, 0.25, 0.25], ["Fe", "4a", 0, 0, 0], ["O", "8c", 0.25, 0.25, 0.25], ["O", "24e", 0.2282, 0, 0]], "relaxed_in": "r²SCAN+U (U = 2.5 eV on Fe)", "before_relaxation": {"source": "a calculated one, made by putting other elements into a structure from the Materials Project or the Crystallography Open Database and relaxing it with the learned potential PET-OMat", "space_group": "Fm-3m", "cell": {"a": 8.499}, "sites": [["Mg", "24d", 0, 0.25, 0.25], ["Fe", "4a", 0, 0, 0], ["O", "8c", 0.25, 0.25, 0.25], ["O", "24e", 0.232, 0, 0]]}}, "notes_on_the_results": {"notes": ["Through its 6 O, Mg shares edges with 8 Mg and 2 Fe, and corners with 6 Mg (Mg–O–Mg 170 to 180°). Through its 6 O, Fe shares edges with 12 Mg.", "The relaxed crystal is itself among the listed phases, one built by analogy with a form of Mg₆MnO₈.", "Occupations of the d shells' natural orbitals, out of 1 for each spin, with U = 2.5 eV on Fe: Fe, majority 1.00 × 3, 0.54, 0.53 and minority 1.00, 0.41, 0.36, 0.12 × 2.", "The electrons with a U may settle in several states, and this is the lowest that a search found in this cell. The orbitals with a U have less symmetry than the starting structure, and the atoms were free to follow."]}, "run_times": {"relaxation_and_ground_state": ["The learned potential PET-OMat, first guess at the structure, which DFT may not use (15 atoms): 7 s on 4 vCPUs (AMD EPYC).", "r²SCAN+U single point, 29 runs (spin-polarised): from 10 s (15 atoms, 4×4×4 k-mesh) to 34 s (15 atoms, 72 k-points) on 4 vCPUs (AMD EPYC), summing to 8.9 min.", "r²SCAN+U single point, 3 runs (30 atoms, spin-polarised, light settings): from 11 s (32 k-points) to 12 s (64 k-points) on 16 vCPUs (AMD EPYC), summing to 35 s.", "r²SCAN+U search for the lowest filling of the orbitals, 5 runs (spin-polarised, light settings): from 13 s (30 atoms, 8 k-points) to 2.6 min (15 atoms, 16 k-points) on 4 vCPUs (AMD EPYC), summing to 7.3 min.", "r²SCAN+U relaxation, 8 runs (spin-polarised): from 10 s (15 atoms, 300 k-points, 2 steps) to 50 s (15 atoms, 6×6×6 k-mesh, 10 steps) on 16 vCPUs (AMD EPYC), summing to 2.8 min.", "r²SCAN+U relaxation (15 atoms, 4×4×4 k-mesh, spin-polarised, 5 steps): 33 s on 4 vCPUs (AMD EPYC).", "r²SCAN+U single point, 2 runs (15 atoms): 7 s (48 k-points, light settings) and 17 s (4×4×4 k-mesh, spin-polarised) on 4 vCPUs (AMD EPYC).", "r²SCAN+U single point with band energies, 2 runs (30 atoms, 192 k-points, spin-polarised): 29 s (bands at 5 k-points) and 49 s (bands at 77 k-points) on 16 vCPUs (AMD EPYC).", "Together these used 2.4 vCPU-hours."]}}